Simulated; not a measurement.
{"formula": "C11H16Ag4I4N4", "space_group": "P2/c", "property": "one free layer's structure and bands, and the energy to peel it off the crystal", "method": {"name": "r²SCAN+rVV10, with HSE06 for the gap that is marked so", "program": "dft", "known_error": "In our tests its exfoliation energies lay within the wide scatter of measurements for three crystals and 35% under the one measurement for a fourth, the gaps of 11 monolayers were on average a fifth narrower than tunnelling spectra give on a substrate (which itself narrows them), and the ionisation energies of three dichalcogenides were within 0.15 eV of the usual values on a substrate, so that with the narrow gaps their affinities came out 0.4 to 0.6 eV too large, while wide-gap BN's ionisation energy was 1.5 eV too small. Those tests were all without HSE06."}, "notes": ["Energies are for each Å² that the layer has in the crystal.", "X lies along the layer's a, and Y along its b.", "The layer's other figures leave out spin–orbit coupling.", "The shortest contact between the crystal's layers is H–H.", "The layer was relaxed with about 14 Å of vacuum between its images, keeping its symmetry, and wasn't tested for distortions or unstable vibrations. Its cell is converged to about 0.3% by its stress, with any steps made between relaxations in fixed cells.", "The space group and the ground state are the bulk crystal's, as are the sizes of the errors in the later notes, though their warnings about the method hold for the layer too.", "The remaining notes are on the crystal's structure and ground state.", "r²SCAN+rVV10 puts Cu's and Ag's filled d levels too high, so such a compound's gap is typically 0.6 to 1.1 eV too narrow, and can close.", "With spin–orbit coupling a gap in r²SCAN+rVV10 is usually too narrow, so it needn't be nearer the real one than the gap without."], "caution": "Some of these results are doubtful; see the notes after them.", "values": {"exfoliation_energy_meV_per_Å2": 17.4, "exfoliation_energy_meV_per_atom": 37, "layer_band_gap_eV": 2.71, "layer_gap_is_direct": null, "layer_least_direct_gap_eV": 2.71, "layer_least_direct_gap_at": "Γ", "layer_band_gap_hse06_eV": 3.34, "layer_band_gap_with_spin_orbit_eV": 2.6, "layer_ionisation_energy_eV": 4.85, "layer_electron_affinity_eV": 2.14, "layer_magnetic_order": "none", "layer_thickness_between_outermost_nuclei_Å": 5.78, "layer_strain_when_freed_percent": {"least": -5.6, "greatest": -0.3}, "layer_spacing_in_the_crystal_Å": 6.39, "shortest_contact_between_layers_Å": 2.72}, "structure": {"free_layer": {"layer_group_in_its_standard_setting": "p211", "cell": {"a": 4.427, "b": 17.524, "gamma": 90.0}, "columns": ["element", "x", "y", "height_Å"], "atoms": [["Ag", 0.6212, 0.5602, -1.102], ["Ag", 0.1208, 0.354, -0.049], ["Ag", 0.1208, 0.646, 0.049], ["Ag", 0.6212, 0.4398, 1.102], ["C", 0.827, 0.1409, -2.041], ["C", 0.0177, 0.2014, -1.877], ["C", 0.6885, 0.806, -1.425], ["C", 0.4897, 0.0681, -0.463], ["C", 0.7951, 0.8153, -0.031], ["C", 0.6766, 0.0, 0.0], ["C", 0.7951, 0.1847, 0.031], ["C", 0.4897, 0.9319, 0.463], ["C", 0.6885, 0.194, 1.425], ["C", 0.0177, 0.7986, 1.877], ["C", 0.827, 0.8591, 2.041], ["N", 0.6856, 0.131, -0.825], ["N", 0.9978, 0.2278, -0.587], ["N", 0.9978, 0.7722, 0.587], ["N", 0.6856, 0.869, 0.825], ["H", 0.7739, 0.1057, -2.892], ["H", 0.1641, 0.2285, -2.596], ["H", 0.7089, 0.8587, -2.005], ["H", 0.8205, 0.7616, -1.914], ["H", 0.4517, 0.7881, -1.444], ["H", 0.3513, 0.0537, -1.331], ["H", 0.8241, 0.982, -0.821], ["H", 0.3366, 0.9122, -0.32], ["H", 0.3366, 0.0878, 0.32], ["H", 0.8241, 0.0179, 0.821], ["H", 0.3513, 0.9463, 1.331], ["H", 0.4517, 0.2119, 1.444], ["H", 0.8205, 0.2384, 1.914], ["H", 0.7089, 0.1413, 2.005], ["H", 0.1641, 0.7715, 2.596], ["H", 0.7739, 0.8943, 2.892], ["I", 0.1191, 0.6165, -2.689], ["I", 0.6005, 0.4, -1.746], ["I", 0.6005, 0.6, 1.746], ["I", 0.1191, 0.3835, 2.689]], "relaxed_in": "r²SCAN+rVV10"}, "bulk_crystal": {"cell": {"a": 12.886, "b": 4.441, "c": 21.128, "beta": 119.49}, "sites": [["Ag", "4g", 0.3494, 0.0126, 0.1075], ["Ag", "4g", 0.3629, 0.4729, 0.7035], ["C", "2e", 0, 0.7615, 0.25], ["C", "4g", 0.087, 0.4347, 0.8129], ["C", "4g", 0.1031, 0.4313, 0.9634], ["C", "4g", 0.1795, 0.2562, 0.9427], ["C", "4g", 0.2558, 0.0693, 0.8771], ["C", "4g", 0.3155, 0.0438, 0.446], ["N", "4g", 0.1696, 0.2581, 0.8755], ["N", "4g", 0.2675, 0.0732, 0.9861], ["H", "4g", 0.0086, 0.3807, 0.9282], ["H", "4g", 0.049, 0.0942, 0.7319], ["H", "4g", 0.0394, 0.4144, 0.3306], ["H", "4g", 0.127, 0.3731, 0.0191], ["H", "4g", 0.1158, 0.3264, 0.4612], ["H", "4g", 0.139, 0.4256, 0.296], ["H", "4g", 0.2668, 0.0376, 0.8302], ["H", "4g", 0.3894, 0.1992, 0.4692], ["I", "4g", 0.1971, 0.0329, 0.1669], ["I", "4g", 0.4847, 0.4796, 0.8599]], "relaxed_in": "r²SCAN+rVV10", "starting_structure": "a measured one from the Crystallography Open Database"}}, "ground_state": {"method": "r²SCAN+rVV10", "program": "dft", "energy_above_hull_meV_per_atom": 174, "magnetic_order": "none"}, "notes_on_the_results": {"notes": ["The layer changes its shape when it's freed, with atoms moving by up to 1.1 Å.", "In the search for a better stacking of the layers, at least one stacking formed or broke a bond as its atoms relaxed, and is counted as it was before that.", "The layer's gap comes out indirect, with its valence top at Y and its conduction bottom at Γ, but by under 0.1 eV, too little for the method to settle.", "In HSE06, by the DFT code, at the same positions and without spin–orbit coupling, the layer's gap is 3.34 eV, direct or nearly so. The crystal's gap in HSE06 is 3.56 eV.", "In the DFT code's r²SCAN+rVV10, the layer's gap is 2.60 eV with spin–orbit coupling and 2.71 eV without.", "The remaining notes are on the crystal's structure and ground state.", "The ground state's band edges weren't searched for again with spin–orbit coupling, so its gap with that may be too wide."]}, "run_times": {"this_property": ["r²SCAN+rVV10 single point, 18 runs: from 12 s (39 atoms, 6 k-points, cell with vacuum) to 50 s (78 atoms, 30 k-points) on 16 vCPUs (AMD EPYC), summing to 8.7 min.", "r²SCAN+rVV10 relaxation in a fixed cell, 10 runs: from 43 s (39 atoms, 10 k-points, cell with vacuum, 10 steps) to 3.0 min (78 atoms, 30 k-points, 18 steps) on 16 vCPUs (AMD EPYC), summing to 12 min.", "r²SCAN+rVV10 single point with band energies, 4 runs (39 atoms, cell with vacuum): from 39 s (8 k-points, bands at 30 k-points) to 65 s (10 k-points, bands at 46 k-points) on 16 vCPUs (AMD EPYC), summing to 3.6 min.", "HSE06 single point with band energies, 2 runs: 36 s (78 atoms, 6 k-points, bands at 2 k-points) and 38 s (39 atoms, 4 k-points, bands at 3 k-points, cell with vacuum) on 32 vCPUs (AMD EPYC).", "r²SCAN+rVV10+SOC single point with band energies, 2 runs (39 atoms, 6 k-points, cell with vacuum): 69 s (bands at 13 k-points) and 72 s (with a search for the band edges over many further k-points) on 16 vCPUs (AMD EPYC).", "Together these used 7.8 vCPU-hours."]}}